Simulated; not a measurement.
{"formula": "SrLaPt8B2", "space_group": "P6/mmm", "property": "Bader charges", "method": {"name": "r²SCAN, with Bader's analysis of the density", "program": "our DFT code", "known_error": "In our tests on over 100 crystals, our DFT code's and VASP's mean charges of an element differed by 0.01 e in the median, and by about 0.3 e at most, in perchlorates, where our DFT code's match a calculation with all the electrons."}, "notes": ["A Bader charge is not an oxidation state: in a salt it's usually smaller, and in an alloy it also counts how the atoms share the space.", "Our own script averages the atoms' charges, and gives any maximum of the density on a bond between two like atoms of a non-metal or metalloid to those atoms.", "Electrons between the atoms, as in an electride, count as an atom's unless the density has a maximum there.", "The values leave out spin–orbit coupling."], "structure": {"cell": {"a": 5.512, "c": 7.594}, "sites": [["Sr", "1a", 0, 0, 0], ["La", "1b", 0, 0, 0.5], ["Pt", "2d", "1/3", "2/3", 0.5], ["Pt", "6i", 0.5, 0, 0.1987], ["B", "2c", "1/3", "2/3", 0]], "relaxed_in": "r²SCAN", "starting_structure": "a calculated one, made by putting other elements into a structure from the Materials Project or the Crystallography Open Database and relaxing it with the learned potential PET-OMat"}, "values": {"mean_charges_e": {"Sr": 1.41, "La": 1.77, "Pt": -0.48, "B": 0.32}, "mean_basin_volumes_Å3": {"Sr": 15.5, "La": 20.9, "Pt": 18.8, "B": 6.3}}, "ground_state": {"method": "r²SCAN", "program": "our DFT code", "energy_above_hull_meV_per_atom": 0, "magnetic_order": "none"}, "run_times": {"this_property": ["Our DFT code, r²SCAN single point with Bader charges (12 atoms, 567 k-points): 38 s on 4 vCPUs (AMD EPYC)."]}}